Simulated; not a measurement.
{"formula": "ScTiCoIr", "space_group": "F-43m", "property": "Mössbauer parameters", "of": {"nucleus": "193Ir"}, "method": {"name": "r²SCAN", "program": "dft", "known_error": "In our tests its isomer shifts missed 7 measured ones by 0.12 mm/s on average, of a range of 2.5, but none was in an alloy."}, "notes": ["The parameters are for atoms at rest. They are calculated with harder PAW data than usual. Velocities are for the γ ray of 73 keV.", "The hyperfine field rests on the calculated magnetic order, leaves out its orbital and dipolar parts, which can be as large, and isn't given as a value. It has hardly been tested at this nucleus, and may be several times off.", "The isomer shift is against Ir metal, from the density at the nucleus by a straight line that is fitted to the measured shifts of 7 sites. So few sites make the known error itself unsure, and five of them are complex ions, which we calculated in salts of our own choice.", "The values leave out spin–orbit coupling.", "The remaining notes are on the crystal's structure and ground state.", "r²SCAN puts the magnetic metals Cr, Fe and Co too low in energy beside many of their compounds, so one that has been made can seem unstable, most of all where that element is among its competing phases.", "r²SCAN can give a metal moments that are too large, or that the real one lacks, and can choose the wrong order."], "structure": {"cell": {"a": 6.241}, "sites": [["Sc", "4a", 0, 0, 0], ["Ti", "4b", 0.5, 0.5, 0.5], ["Co", "4c", 0.25, 0.25, 0.25], ["Ir", "4d", 0.75, 0.75, 0.75]], "relaxed_in": "r²SCAN", "starting_structure": "a calculated one from the Alexandria database"}, "values": {"sites": {"Ir": {"isomer_shift_mm_per_s": 2.21, "quadrupole_splitting_mm_per_s": 0, "contact_hyperfine_field_T": null}}}, "ground_state": {"method": "r²SCAN", "program": "dft", "energy_above_hull_meV_per_atom": 32, "magnetic_order": "ferromagnetic"}, "notes_on_the_results": {"notes": ["At Ir the calculation gives a contact hyperfine field of +121.9 T, counted as positive along the crystal's net spin moment.", "By Löwdin's projections, Ir's d orbitals hold 8.04 electrons. These counts move charge from anions to cations, so they compare only between sites with like neighbours, and to about 0.03 electron."]}, "run_times": {"this_property": ["r²SCAN single point with electric field gradients (4 atoms, 25×25×25 k-mesh, spin-polarised, 800 eV cutoff): 86 s on 16 vCPUs (AMD EPYC).", "r²SCAN single point with electric field gradients (4 atoms, 19×19×19 k-mesh, spin-polarised, 800 eV cutoff): 1.8 min on 4 vCPUs (AMD EPYC).", "r²SCAN single point (4 atoms, 15×15×15 k-mesh, spin-polarised): 64 s on 4 vCPUs (AMD EPYC).", "Together these used 34 vCPU-minutes."]}}